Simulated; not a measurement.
{"material": "amorphous Al₂O₃ on monolayer MoTe₂", "family": "amorphous insulators on monolayer channels", "design": {"channel": "MoTe2", "host": "Al", "guest": null, "share": 0.2, "nitrogen": 0}, "what": "one periodic stack of amorphous Al₂O₃ and monolayer MoTe₂, with two interfaces", "formula": "Al68Mo12H8O106Te24", "method": "A stack is periodic, with one perfect trigonal prismatic sheet of 12 formula units between the two faces of a film of the insulator. The film was melted and quenched alone by the learned potential PET-MAD, with every mass set to 25 u, and four hydrogens on each face, which extra anions balance (two H₂O in an oxide). Restraints kept it within 21 Å, the anions apart, and each hydrogen on an anion near its face. That potential, with D3's dispersion, laid the sheet on the film and set the stack's height. Then r²SCAN+rVV10 relaxed its atoms for up to about eight steps at Γ, and r²SCAN at one other k-point lined up the sheet and the film's middle by the potentials at their atoms. The insulator's edges are medians over 6 cells of the glass alone, which PET-MAD quenched and r²SCAN relaxed. They are from PBE0 with 1/ε∞ of exact exchange, in one snapshot of PET-MAD's zero-point and 300 K vibrations. The sheet is cut from the 2H crystal, as r²SCAN+rVV10 relaxes that. Its edges are the free sheet's in HSE06, each moved as spin–orbit coupling moves r²SCAN's. The code is our DFT code, but for the crystal, the spin–orbit shifts and the glass's ε∞, which are VASP's.", "check_against_measurements": {"summary": "This method failed its check, against 20 barriers for holes by photoemission on MoS₂ and WS₂ of one or more layers. A change of insulator was 1.31 eV off (root mean square), where 0.5 was allowed and predicting no change gives 1.28. The values were 1.0 eV off, and the worst, one each of TiO₂ and ZnO, 2.5 eV. Three changes of channel on silica were 0.95 eV off, against 0.57. Six conduction edges by internal photoemission were from 0.4 eV too low to 1.4 eV too high. These figures are from before hydrogen was tethered to the anions in the melt. The channel's gap, which the barrier for electrons subtracts, is unchecked, as are the density, the permittivity and the bonds.", "properties": {}}, "caveats": ["The barriers rest on the dipoles of the film's faces, which the potential and the assumed amount of hydrogen set, and the standard errors leave that out. The potential feels no long-range field, and nothing keeps a film unpolarised. So a stack's barriers are for the film's middle, between faces whose own can differ by 2 eV. An insulator that is grown on a sheet may meet it quite differently, and its screening of the sheet's gap isn't included.", "A stack has a gap if r²SCAN gives it over 0.3 eV at its one k-point. The others are averaged in, and the mean is unsound if they are the majority.", "By our own rule, a cell is partly crystallised if its cations' strongest Bragg peak is over half a perfect crystal's. Glassy ones have 0.15 to 0.4 of it, and some lie between.", "The hybrid's gaps of these glasses can miss those of real films by about 2 eV either way. Silica's is 9.9 eV against a measured 8.9 (Afanas'ev and Stesmans, 2000).", "The quick quench leaves defects in some films, such as molecules of water, or silicon with under four anions."], "this_stack": {"electron_barrier_ev": 1.822, "hole_barrier_ev": 4.054, "r2scan_gap_at_one_k_point_ev": 1.52}, "mean_of_all_stacks": {"electron_barrier_ev": 1.482, "hole_barrier_ev": 4.395, "percent_with_a_gap": 100.0}, "partly_crystallised": false, "strongest_bragg_peak_of_the_cations": 0.193, "closest_pair_across_without_hydrogen": {"atoms": "Te–O", "angstrom": 3.12}, "hydrogens_on_no_anion": 0, "oxygens_with_two_or_more_hydrogens": 0, "quench_ps": 13.8, "structure_from_learned_potential": {"lattice_angstrom": [[12.271, 0.0, 0.0], [-6.135, 10.627, 0.0], [0.0, 0.0, 25.907]], "sites_fractional": [["Mo", 0.1398, 0.64, 0.062], ["Te", 0.8083, 0.3079, 0.9936], ["Te", 0.8067, 0.3068, 0.1314], ["Mo", 0.3059, 0.9727, 0.0603], ["Te", 0.9743, 0.6414, 0.9929], ["Te", 0.9753, 0.6414, 0.1325], ["Mo", 0.1429, 0.1412, 0.0624], ["Te", 0.8086, 0.8079, 0.9937], ["Te", 0.8086, 0.8074, 0.1324], ["Mo", 0.3088, 0.4743, 0.0627], ["Te", 0.9742, 0.1397, 0.9941], ["Te", 0.976, 0.1408, 0.1319], ["Mo", 0.4747, 0.8074, 0.0621], ["Te", 0.1422, 0.4739, 0.9935], ["Te", 0.1418, 0.475, 0.1318], ["Mo", 0.4746, 0.3091, 0.0609], ["Te", 0.1396, 0.9743, 0.9919], ["Te", 0.1432, 0.9746, 0.1316], ["Mo", 0.6419, 0.6413, 0.0628], ["Te", 0.3073, 0.3079, 0.9922], ["Te", 0.3095, 0.3078, 0.1315], ["Mo", 0.8077, 0.9736, 0.0631], ["Te", 0.4752, 0.6405, 0.9933], ["Te", 0.475, 0.6415, 0.1318], ["Mo", 0.6406, 0.1395, 0.0617], ["Te", 0.3075, 0.8054, 0.9921], ["Te", 0.3057, 0.8063, 0.1301], ["Mo", 0.8087, 0.4756, 0.0626], ["Te", 0.4749, 0.1407, 0.9918], ["Te", 0.4716, 0.1404, 0.1282], ["Mo", 0.9757, 0.8081, 0.0628], ["Te", 0.6429, 0.4763, 0.9926], ["Te", 0.6404, 0.4732, 0.1315], ["Mo", 0.9752, 0.3076, 0.0631], ["Te", 0.6422, 0.9733, 0.9929], ["Te", 0.6402, 0.9738, 0.1316], ["Al", 0.0553, 0.7693, 0.2983], ["Al", 0.9627, 0.4839, 0.6397], ["O", 0.0842, 0.8591, 0.6346], ["O", 0.217, 0.8169, 0.5664], ["Al", 0.9303, 0.2883, 0.828], ["Al", 0.2022, 0.4764, 0.3833], ["Al", 0.1098, 0.1928, 0.4069], ["Al", 0.9595, 0.9334, 0.3817], ["O", 0.2243, 0.3463, 0.3727], ["Al", 0.6843, 0.8308, 0.5216], ["O", 0.8489, 0.6411, 0.5958], ["O", 0.8828, 0.752, 0.7083], ["Al", 0.1945, 0.183, 0.7021], ["O", 0.8061, 0.9684, 0.8881], ["Al", 0.4806, 0.2113, 0.3013], ["O", 0.735, 0.6423, 0.4002], ["O", 0.9675, 0.0493, 0.4293], ["Al", 0.8158, 0.0347, 0.432], ["O", 0.7267, 0.6209, 0.2961], ["O", 0.9051, 0.5589, 0.6812], ["Al", 0.3044, 0.9338, 0.2616], ["Al", 0.4134, 0.6322, 0.4924], ["Al", 0.4326, 0.6239, 0.3041], ["O", 0.2268, 0.0535, 0.5609], ["Al", 0.6571, 0.7335, 0.3934], ["O", 0.6801, 0.9264, 0.4719], ["Al", 0.6863, 0.3352, 0.3547], ["O", 0.0572, 0.6049, 0.5975], ["O", 0.4172, 0.4671, 0.2992], ["O", 0.6948, 0.392, 0.4153], ["Al", 0.6671, 0.4302, 0.7482], ["Al", 0.9169, 0.7727, 0.486], ["O", 0.0575, 0.4543, 0.3604], ["O", 0.3568, 0.2805, 0.6783], ["O", 0.8489, 0.208, 0.7106], ["O", 0.9661, 0.0159, 0.7253], ["O", 0.8544, 0.6056, 0.4929], ["Al", 0.0909, 0.2533, 0.6279], ["O", 0.5278, 0.0923, 0.8425], ["O", 0.9881, 0.3018, 0.8887], ["O", 0.6423, 0.112, 0.6445], ["O", 0.8584, 0.1395, 0.4931], ["O", 0.7865, 0.138, 0.3874], ["Al", 0.2297, 0.6704, 0.4651], ["O", 0.753, 0.011, 0.7862], ["O", 0.5375, 0.7143, 0.5484], ["Al", 0.721, 0.8949, 0.8337], ["O", 0.5426, 0.2884, 0.7681], ["Al", 0.0729, 0.3637, 0.7408], ["Al", 0.9537, 0.5028, 0.7394], ["O", 0.4864, 0.503, 0.7478], ["O", 0.3213, 0.0196, 0.782], ["O", 0.5524, 0.2026, 0.2407], ["O", 0.6022, 0.5377, 0.5813], ["O", 0.9927, 0.2116, 0.7867], ["O", 0.6472, 0.4868, 0.6855], ["O", 0.0798, 0.6358, 0.483], ["O", 0.4552, 0.0311, 0.5514], ["O", 0.1456, 0.1985, 0.8731], ["O", 0.9293, 0.1673, 0.6106], ["O", 0.2873, 0.7578, 0.807], ["O", 0.4863, 0.8383, 0.7375], ["Al", 0.9885, 0.9097, 0.6871], ["O", 0.9301, 0.9323, 0.6287], ["O", 0.0971, 0.0803, 0.3536], ["O", 0.2022, 0.1682, 0.7724], ["O", 0.0685, 0.8569, 0.7901], ["O", 0.3089, 0.5923, 0.7183], ["Al", 0.5893, 0.9775, 0.6959], ["O", 0.216, 0.3997, 0.7847], ["Al", 0.9315, 0.5409, 0.4545], ["Al", 0.1668, 0.8681, 0.4197], ["Al", 0.232, 0.0731, 0.3339], ["Al", 0.4405, 0.783, 0.8024], ["O", 0.5393, 0.7039, 0.4419], ["O", 0.8388, 0.3672, 0.339], ["Al", 0.359, 0.5287, 0.7674], ["O", 0.2302, 0.809, 0.7098], ["Al", 0.4814, 0.4384, 0.6832], ["Al", 0.2722, 0.7415, 0.3488], ["O", 0.3113, 0.6167, 0.3448], ["Al", 0.4808, 0.4264, 0.538], ["O", 0.9293, 0.5952, 0.3909], ["Al", 0.8022, 0.6163, 0.6617], ["O", 0.0088, 0.852, 0.4323], ["Al", 0.489, 0.8774, 0.2664], ["O", 0.507, 0.4603, 0.3883], ["Al", 0.3661, 0.3619, 0.3559], ["Al", 0.9078, 0.0911, 0.547], ["O", 0.5961, 0.0926, 0.7498], ["O", 0.2352, 0.9731, 0.4737], ["O", 0.5806, 0.1701, 0.3431], ["O", 0.7373, 0.9788, 0.6834], ["O", 0.45, 0.9719, 0.2248], ["O", 0.9537, 0.8178, 0.3342], ["O", 0.0145, 0.8366, 0.5405], ["Al", 0.057, 0.9688, 0.5845], ["O", 0.9098, 0.3845, 0.4509], ["O", 0.3953, 0.7736, 0.483], ["O", 0.3296, 0.0815, 0.2788], ["O", 0.9947, 0.4171, 0.7856], ["Al", 0.0269, 0.7318, 0.584], ["Al", 0.5603, 0.6444, 0.6045], ["O", 0.1254, 0.6797, 0.3215], ["O", 0.5313, 0.9288, 0.3905], ["Al", 0.2297, 0.9281, 0.6697], ["O", 0.4687, 0.6506, 0.8072], ["Al", 0.9717, 0.2956, 0.4794], ["Al", 0.6432, 0.0526, 0.8164], ["O", 0.2588, 0.5472, 0.4444], ["Al", 0.3514, 0.7667, 0.6932], ["Al", 0.9067, 0.7131, 0.7718], ["Al", 0.6323, 0.063, 0.3579], ["Al", 0.22, 0.4385, 0.5413], ["Al", 0.7749, 0.9026, 0.6335], ["O", 0.0255, 0.2787, 0.4181], ["O", 0.3651, 0.8636, 0.306], ["O", 0.8563, 0.3431, 0.6152], ["O", 0.6393, 0.9875, 0.2957], ["O", 0.0303, 0.0566, 0.5354], ["Al", 0.2177, 0.679, 0.5798], ["Al", 0.577, 0.5217, 0.3224], ["O", 0.4105, 0.2908, 0.5711], ["Al", 0.8102, 0.1988, 0.6403], ["O", 0.2152, 0.1968, 0.4538], ["O", 0.5748, 0.6747, 0.3365], ["Al", 0.1444, 0.2441, 0.8111], ["O", 0.1991, 0.4116, 0.6106], ["Al", 0.9138, 0.3146, 0.3856], ["Al", 0.4774, 0.1324, 0.7824], ["Al", 0.3184, 0.1783, 0.6136], ["O", 0.6051, 0.4833, 0.4938], ["Al", 0.7492, 0.2378, 0.7506], ["O", 0.1974, 0.9264, 0.3569], ["Al", 0.4874, 0.0404, 0.6155], ["O", 0.7858, 0.391, 0.7452], ["Al", 0.6335, 0.4858, 0.4283], ["Al", 0.7362, 0.5948, 0.5383], ["Al", 0.2931, 0.5343, 0.654], ["O", 0.1481, 0.8493, 0.2461], ["O", 0.4379, 0.5361, 0.6463], ["O", 0.7311, 0.7741, 0.8059], ["O", 0.5965, 0.379, 0.3128], ["O", 0.7705, 0.7521, 0.5107], ["O", 0.7346, 0.5792, 0.7819], ["O", 0.7676, 0.2155, 0.8177], ["Al", 0.1689, 0.0772, 0.496], ["O", 0.1194, 0.2809, 0.6959], ["Al", 0.9797, 0.5358, 0.3363], ["O", 0.0473, 0.4637, 0.6938], ["O", 0.4632, 0.7303, 0.2545], ["O", 0.9161, 0.6097, 0.2946], ["O", 0.6829, 0.743, 0.6433], ["O", 0.3607, 0.0644, 0.6428], ["O", 0.162, 0.0073, 0.7055], ["O", 0.4506, 0.9079, 0.6553], ["O", 0.156, 0.149, 0.6302], ["O", 0.3005, 0.6742, 0.634], ["Al", 0.8639, 0.0717, 0.736], ["O", 0.7666, 0.9489, 0.5691], ["O", 0.3644, 0.2219, 0.347], ["Al", 0.8474, 0.657, 0.3495], ["O", 0.2403, 0.7725, 0.4126], ["O", 0.5694, 0.8934, 0.8415], ["O", 0.7855, 0.8886, 0.3869], ["Al", 0.612, 0.6307, 0.786], ["O", 0.0751, 0.3163, 0.5279], ["O", 0.373, 0.4768, 0.52], ["Al", 0.2994, 0.9636, 0.5345], ["Al", 0.1803, 0.0152, 0.7748], ["Al", 0.1698, 0.7761, 0.7771], ["O", 0.2527, 0.5949, 0.5359], ["Al", 0.5281, 0.8502, 0.444], ["O", 0.0063, 0.6431, 0.7751], ["H", 0.6897, 0.9481, 0.3017], ["H", 0.5056, 0.0706, 0.2283], ["H", 0.6415, 0.2595, 0.2388], ["H", 0.765, 0.5864, 0.2734], ["H", 0.4604, 0.0317, 0.8639], ["H", 0.9535, 0.3273, 0.9164], ["H", 0.1045, 0.2274, 0.8967], ["H", 0.8965, 0.0113, 0.8874]]}, "structure_after_r2scan": {"lattice_angstrom": [[12.271, 0.0, 0.0], [-6.135, 10.627, 0.0], [0.0, 0.0, 25.907]], "sites_fractional": [["Mo", 0.1151, 0.6134, 0.058], ["Te", 0.7816, 0.2784, 0.9879], ["Te", 0.7794, 0.2781, 0.1278], ["Mo", 0.2772, 0.9414, 0.0566], ["Te", 0.9473, 0.6126, 0.9889], ["Te", 0.9466, 0.6123, 0.1271], ["Mo", 0.1181, 0.1134, 0.0578], ["Te", 0.7808, 0.7787, 0.9876], ["Te", 0.7806, 0.7781, 0.1281], ["Mo", 0.281, 0.4442, 0.0581], ["Te", 0.9485, 0.1121, 0.9905], ["Te", 0.9484, 0.1112, 0.1269], ["Mo", 0.4463, 0.7791, 0.0579], ["Te", 0.1144, 0.4462, 0.9902], ["Te", 0.1148, 0.4461, 0.1278], ["Mo", 0.4475, 0.2822, 0.0561], ["Te", 0.1124, 0.9449, 0.9876], ["Te", 0.1144, 0.9454, 0.1274], ["Mo", 0.6164, 0.613, 0.0576], ["Te", 0.2808, 0.2803, 0.9873], ["Te", 0.2831, 0.2796, 0.1277], ["Mo", 0.7797, 0.9424, 0.0578], ["Te", 0.448, 0.6124, 0.9889], ["Te", 0.4482, 0.6121, 0.1271], ["Mo", 0.6156, 0.1122, 0.0574], ["Te", 0.2804, 0.7772, 0.9874], ["Te", 0.2798, 0.7784, 0.1275], ["Mo", 0.7797, 0.4436, 0.0576], ["Te", 0.4468, 0.1111, 0.9882], ["Te", 0.4442, 0.1128, 0.1235], ["Mo", 0.9463, 0.78, 0.0578], ["Te", 0.6161, 0.4474, 0.9874], ["Te", 0.6137, 0.4451, 0.127], ["Mo", 0.9464, 0.2795, 0.0586], ["Te", 0.6141, 0.9445, 0.9883], ["Te", 0.6147, 0.9451, 0.127], ["Al", 0.0578, 0.7705, 0.2978], ["Al", 0.9588, 0.4973, 0.6404], ["O", 0.0906, 0.8718, 0.6361], ["O", 0.2303, 0.8295, 0.5708], ["Al", 0.9375, 0.2944, 0.8226], ["Al", 0.2132, 0.4877, 0.3864], ["Al", 0.1172, 0.2001, 0.4083], ["Al", 0.9686, 0.9401, 0.3829], ["O", 0.2325, 0.3561, 0.3754], ["Al", 0.6901, 0.8341, 0.5213], ["O", 0.8552, 0.6498, 0.5962], ["O", 0.8881, 0.7663, 0.7107], ["Al", 0.1742, 0.1803, 0.7064], ["O", 0.8017, 0.9685, 0.8852], ["Al", 0.4871, 0.2184, 0.2993], ["O", 0.7425, 0.6472, 0.4025], ["O", 0.9763, 0.055, 0.4309], ["Al", 0.825, 0.0425, 0.4329], ["O", 0.7349, 0.6289, 0.2988], ["O", 0.8996, 0.5695, 0.6826], ["Al", 0.3082, 0.9387, 0.2614], ["Al", 0.423, 0.6429, 0.4961], ["Al", 0.4409, 0.633, 0.306], ["O", 0.231, 0.0643, 0.563], ["Al", 0.6659, 0.7397, 0.3957], ["O", 0.6892, 0.9351, 0.4729], ["Al", 0.6939, 0.3408, 0.3529], ["O", 0.0637, 0.618, 0.6], ["O", 0.4242, 0.476, 0.3005], ["O", 0.6992, 0.3955, 0.4135], ["Al", 0.6733, 0.4358, 0.7471], ["Al", 0.9253, 0.7792, 0.4873], ["O", 0.0674, 0.4636, 0.364], ["O", 0.348, 0.2855, 0.681], ["O", 0.839, 0.2086, 0.709], ["O", 0.9804, 0.0406, 0.7189], ["O", 0.8643, 0.6122, 0.4945], ["Al", 0.093, 0.2631, 0.629], ["O", 0.536, 0.0988, 0.8428], ["O", 0.0227, 0.2871, 0.8745], ["O", 0.6469, 0.1236, 0.6448], ["O", 0.8657, 0.1466, 0.4947], ["O", 0.7926, 0.1435, 0.388], ["Al", 0.2407, 0.6825, 0.4671], ["O", 0.7527, 0.0114, 0.7828], ["O", 0.547, 0.722, 0.5524], ["Al", 0.7211, 0.8958, 0.8302], ["O", 0.5543, 0.2871, 0.7652], ["Al", 0.1128, 0.4066, 0.7403], ["Al", 0.9574, 0.5119, 0.7397], ["O", 0.4887, 0.4935, 0.7531], ["O", 0.3194, 0.0268, 0.7873], ["O", 0.5532, 0.208, 0.2379], ["O", 0.6088, 0.5414, 0.5813], ["O", 0.9848, 0.2047, 0.7846], ["O", 0.6464, 0.4916, 0.686], ["O", 0.0908, 0.6429, 0.4863], ["O", 0.4619, 0.0504, 0.5525], ["O", 0.1185, 0.1237, 0.8648], ["O", 0.9312, 0.178, 0.6104], ["O", 0.2877, 0.7592, 0.803], ["O", 0.4823, 0.8321, 0.7334], ["Al", 0.9953, 0.92, 0.6878], ["O", 0.9338, 0.9367, 0.6288], ["O", 0.105, 0.0883, 0.3545], ["O", 0.1965, 0.1773, 0.7749], ["O", 0.0689, 0.8648, 0.7934], ["O", 0.2779, 0.5328, 0.7238], ["Al", 0.5961, 0.984, 0.6943], ["O", 0.2154, 0.3935, 0.7997], ["Al", 0.9434, 0.5491, 0.4569], ["Al", 0.1773, 0.8795, 0.4219], ["Al", 0.2406, 0.0818, 0.3348], ["Al", 0.4398, 0.7812, 0.7996], ["O", 0.5507, 0.7126, 0.4459], ["O", 0.8486, 0.3737, 0.3398], ["Al", 0.3575, 0.5084, 0.7757], ["O", 0.2341, 0.8269, 0.7113], ["Al", 0.4797, 0.4379, 0.6864], ["Al", 0.2804, 0.7517, 0.3502], ["O", 0.3206, 0.627, 0.3477], ["Al", 0.4875, 0.431, 0.5384], ["O", 0.9386, 0.6018, 0.3933], ["Al", 0.7989, 0.6337, 0.6616], ["O", 0.0173, 0.8584, 0.4338], ["Al", 0.494, 0.8839, 0.2657], ["O", 0.5141, 0.4658, 0.3889], ["Al", 0.3724, 0.37, 0.3565], ["Al", 0.9084, 0.0941, 0.549], ["O", 0.5923, 0.0887, 0.7502], ["O", 0.2407, 0.9814, 0.4766], ["O", 0.5876, 0.1762, 0.3416], ["O", 0.7344, 0.9744, 0.6816], ["O", 0.4502, 0.9731, 0.2231], ["O", 0.9635, 0.823, 0.3361], ["O", 0.0232, 0.8463, 0.5417], ["Al", 0.0627, 0.9798, 0.5859], ["O", 0.9168, 0.3914, 0.4526], ["O", 0.4061, 0.7843, 0.4847], ["O", 0.3349, 0.0862, 0.2794], ["O", 0.0104, 0.4306, 0.7846], ["Al", 0.0315, 0.7422, 0.5866], ["Al", 0.5706, 0.6475, 0.6069], ["O", 0.1327, 0.6876, 0.3233], ["O", 0.5399, 0.9341, 0.3903], ["Al", 0.2337, 0.9455, 0.6721], ["O", 0.4709, 0.6503, 0.8053], ["Al", 0.9786, 0.3026, 0.4809], ["Al", 0.6479, 0.0558, 0.8158], ["O", 0.2673, 0.5569, 0.4482], ["Al", 0.3542, 0.7943, 0.6914], ["Al", 0.9087, 0.722, 0.7735], ["Al", 0.6392, 0.0692, 0.3572], ["Al", 0.2303, 0.4495, 0.5427], ["Al", 0.7789, 0.9019, 0.6341], ["O", 0.0293, 0.2817, 0.4196], ["O", 0.3714, 0.8707, 0.3061], ["O", 0.8566, 0.3564, 0.6144], ["O", 0.6447, 0.9974, 0.2943], ["O", 0.0337, 0.0645, 0.5364], ["Al", 0.2249, 0.6883, 0.5844], ["Al", 0.5837, 0.5279, 0.3232], ["O", 0.4136, 0.3014, 0.5752], ["Al", 0.814, 0.213, 0.6395], ["O", 0.2226, 0.2051, 0.4556], ["O", 0.5814, 0.6809, 0.3395], ["Al", 0.1232, 0.2336, 0.8202], ["O", 0.211, 0.4183, 0.6116], ["Al", 0.9211, 0.3211, 0.3871], ["Al", 0.4771, 0.1328, 0.7842], ["Al", 0.3175, 0.191, 0.6176], ["O", 0.6124, 0.4848, 0.4944], ["Al", 0.7422, 0.2406, 0.7496], ["O", 0.2125, 0.9411, 0.3606], ["Al", 0.4938, 0.0603, 0.6164], ["O", 0.7931, 0.3979, 0.7463], ["Al", 0.6396, 0.4888, 0.4287], ["Al", 0.7434, 0.5987, 0.5387], ["Al", 0.3001, 0.5364, 0.657], ["O", 0.1517, 0.8537, 0.2469], ["O", 0.4499, 0.5494, 0.6511], ["O", 0.7361, 0.7764, 0.8036], ["O", 0.6041, 0.3861, 0.3117], ["O", 0.7772, 0.7563, 0.511], ["O", 0.7385, 0.5822, 0.7819], ["O", 0.7731, 0.2202, 0.8158], ["Al", 0.1728, 0.0845, 0.4976], ["O", 0.1161, 0.2912, 0.6969], ["Al", 0.9885, 0.5422, 0.3386], ["O", 0.0472, 0.4783, 0.6925], ["O", 0.4716, 0.7374, 0.2561], ["O", 0.9208, 0.6119, 0.2971], ["O", 0.7029, 0.7379, 0.6445], ["O", 0.3653, 0.0797, 0.6455], ["O", 0.1637, 0.0146, 0.7104], ["O", 0.4556, 0.9243, 0.654], ["O", 0.1518, 0.153, 0.6318], ["O", 0.2999, 0.6772, 0.6429], ["Al", 0.8747, 0.0898, 0.7366], ["O", 0.7704, 0.9498, 0.5699], ["O", 0.3722, 0.2316, 0.3458], ["Al", 0.8553, 0.6624, 0.3521], ["O", 0.2486, 0.7815, 0.4144], ["O", 0.5693, 0.8934, 0.8373], ["O", 0.7947, 0.8939, 0.3888], ["Al", 0.6163, 0.6314, 0.7858], ["O", 0.0844, 0.3314, 0.529], ["O", 0.3829, 0.4863, 0.5212], ["Al", 0.3052, 0.9756, 0.5375], ["Al", 0.1793, 0.0277, 0.7824], ["Al", 0.1711, 0.7876, 0.7788], ["O", 0.2696, 0.6091, 0.5418], ["Al", 0.5375, 0.8591, 0.4448], ["O", 0.0099, 0.6528, 0.7751], ["H", 0.7023, 0.9651, 0.2962], ["H", 0.505, 0.0706, 0.2245], ["H", 0.6414, 0.2662, 0.2334], ["H", 0.7704, 0.5937, 0.2751], ["H", 0.4823, 0.0582, 0.872], ["H", 0.0467, 0.3401, 0.9054], ["H", 0.0927, 0.1305, 0.8992], ["H", 0.8912, 0.0025, 0.8855]]}, "definitions": "The barrier for holes is the channel's valence edge less the insulator's, and that for electrons is the insulator's conduction edge less the channel's. By our own rule, the glass's valence edge passes over one filled level for every 20 anions, which in oxides usually puts it 0.2 to 0.7 eV under the highest, and with nitrogen can put it further. Its conduction edge passes over up to as many empty levels that are spread over fewer than ten atoms.", "run_times": ["r²SCAN and HSE06 on the channel in our DFT code, 2 runs (3 to 12 atoms): 17 to 235 s each on 16 vCPUs (AMD EPYC, Intel Xeon).", "melt, quench and vibrations of the glass with PET-MAD, 6 runs (125 atoms): 1,840 to 2,189 s each on 4 vCPUs (Intel Xeon).", "r²SCAN relaxation of the glass in our DFT code, 6 runs (125 atoms): 111 to 282 s each on 16 vCPUs (AMD EPYC, Intel Xeon).", "levels of the glass in our DFT code, once with HSE06 and twice with dielectric-dependent PBE0, 6 runs (125 atoms): 141 to 354 s each on 16 vCPUs (AMD EPYC, Intel Xeon).", "melt and quench of the film with PET-MAD, 16 runs (182 atoms): 1,233 to 3,356 s each on 4 vCPUs (AMD EPYC, Intel Xeon).", "relaxation of the sheet on the film with PET-MAD and D3, 16 runs (218 atoms): 474 to 2,019 s each on 4 vCPUs (AMD EPYC, Intel Xeon).", "r²SCAN+rVV10 relaxation of the stack in our DFT code, 16 runs (218 atoms): 85 to 176 s each on 16 vCPUs (AMD EPYC, Intel Xeon)."]}